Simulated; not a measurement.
{"formula": "Fe2Co3Ge", "space_group": "P-3m1", "property": "Raman spectrum", "method": {"name": "harmonic modes at Γ, from force constants by displacements in r²SCAN", "program": "The DFT code, with our own scripts for the modes and their symmetries", "known_error": "In our tests on 8 metals, half of 23 measured Raman lines were met within 2.1%, but three were 13 to 15% off."}, "notes": ["The lines' areas aren't calculated.", "Scattering by magnons is left out.", "The k-points can move a metal's low modes far: in our tests a denser mesh raised one by half in one metal, and made a large imaginary one real in another.", "The remaining notes are on the crystal's structure and ground state.", "r²SCAN puts the magnetic metals Cr, Fe and Co too low in energy beside many of their compounds, so one that has been made can seem unstable, most of all where that element is among its competing phases.", "r²SCAN can give a metal moments that are too large, or that the real one lacks, and can choose the wrong order."], "caution": "Some of these results are doubtful; see the notes after them.", "structure": {"cell": {"a": 4.026, "c": 4.959}, "sites": [["Fe", "2d", "1/3", "2/3", 0.1686], ["Co", "1a", 0, 0, 0], ["Co", "2d", "1/3", "2/3", 0.673], ["Ge", "1b", 0, 0, 0.5]], "relaxed_in": "r²SCAN", "starting_structure": "a calculated one from the Alexandria database"}, "values": {"lines_allowed_by_symmetry": 4, "strongest_line_cm-1": null, "strongest_line_percent_of_area": null, "strongest_line_efficiency_1e-9_per_cm_per_sr": null, "total_efficiency_1e-9_per_cm_per_sr": null, "lines": [{"frequency_cm-1": 200, "symmetry": "Eg", "kinetic_energy_and_motion": "Co 58%, Fe 42%"}, {"frequency_cm-1": 207, "symmetry": "A1g", "kinetic_energy_and_motion": "Co 66%, Fe 34%"}, {"frequency_cm-1": 266, "symmetry": "A1g", "kinetic_energy_and_motion": "Fe 66%, Co 34%"}, {"frequency_cm-1": 270, "symmetry": "Eg", "kinetic_energy_and_motion": "Fe 58%, Co 42%"}], "optical_modes_by_where_symmetry_allows_them": {"Raman": "2A1g + 2Eg", "infrared": "3A2u + 3Eu"}}, "ground_state": {"method": "r²SCAN", "program": "dft", "energy_above_hull_meV_per_atom": 5, "magnetic_order": "ferromagnetic"}, "notes_on_the_results": {"notes": ["In r²SCAN the crystal has no gap, so any laser would be in resonance.", "A separate calculation of its harmonic spectrum, by frozen waves, found no imaginary mode at its own wavevectors."]}, "run_times": {"this_property": ["r²SCAN finite-difference Γ-point phonons with their ground state (6 atoms, 1,152 k-points, spin-polarised): 3.6 min on 16 vCPUs (Intel Xeon)."]}}